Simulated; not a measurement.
{"film": "amorphous Ga–Zn oxide (Ga:Zn = 5:1)", "defect": "one H in an oxygen vacancy", "method": "Plane-wave PAW DFT in VASP 6.6.1, with the potentials In_d, Ga_d_GW, Zn, O and H, at 450 eV, in a periodic amorphous cell of about 72 metal atoms, made self-consistent at the one k-point (¼, ¼, ¼). Each run begins with a rough one in PBEsol, which in a charged cell gives a BRMIX warning, as it starts from neutral atoms. Every run is a single point at a structure that r²SCAN relaxed in our DFT code, in a cell that a learned potential had quenched. A defect's structure is a minimum from a search about one site. It needn't be the lowest there, nor its charge the stable one. The cell has one defect for about 100 O, and a uniform background cancels any charge. Its O are matched to the perfect film's by the least movement, which also names any vacant site, and a distance from the defect is from the nearest of that site and its H. r²SCAN and LAK are meta-GGAs, and HSE06 is a screened hybrid. A quadrupole coupling, as NMR sees it, is C_Q = eQV_zz/h, where V_zz is the largest principal value in size of the electric field gradient at the nucleus, with the atoms at rest and no spin. η is that tensor's asymmetry, from 0 to 1, and near 1 the sign of C_Q means little. Q is 2.85783 for ²H, −25.58 for ¹⁷O, 772 for ¹¹⁵In, 107 for ⁷¹Ga and 122 for ⁶⁷Zn, in mb (Pyykkö, Mol. Phys. 116, 1328, 2018), the last good to 8%. The cores are frozen, so their polarisation is left out. The atoms described are any H, any hydroxyl's O, the nearest metal to any H on metal and, where electrons are trapped, the nearby metal or pair of metals whose spheres gain most s electrons in r²SCAN. Beside an H, those must also match the metals that hold the electrons in our DFT code. If that leaves no O or no metal, the most changed one is added, which is that within 4 Å whose 1s level the defect moves most, up or down. In, Ga and Zn count as bonded to O within 2.65, 2.35 and 2.5 Å, and to H within 2.45, 2.2 and 2.25, and H to O within 1.3.", "film's_making": "The film is modelled by 8 cubic, periodic and stoichiometric cells of 174 atoms, with no surface and no hydrogen of their own. A learned potential cooled each from a melt, at 10 K/ps from 1,900 to 700 K, at no pressure. r²SCAN relaxed the cells to zero pressure, though a cube keeps a shear stress of about 1 GPa, and aged them: it put a vacancy (neutral, and +2) or a proton at each O, or a hydride beside each metal atom, relaxed, undid that and relaxed again, and kept any form that was over 0.04 eV lower with no O–O or metal–metal bond. A wider search can still find lower ones. A sputtered or ALD film isn't made so, and its structure may differ.", "known_errors": "Against PySCF's r²SCAN with all electrons in 11 small molecules, the gradients at In, Ga and Zn were on average 10 to 12% too small with the usual potentials, and 2 to 4% with semicore ones, which free the next s and p shells. With either they were about 4% too small at O, and 3% too large at H. In four cells of amorphous InGaZnO₄, semicore potentials raised In's by 10%, Ga's by 9% and Zn's by 4%. No value here is corrected for that. In five defects' cells with the usual potentials, a cutoff of 600 eV or four k-points moved an element's in r²SCAN by under 1% on average. No larger cell was tried, and no second code has repeated a film.", "lab_check": "Against seven measured couplings of Zn, Ga and O in crystalline oxides and hydroxides, r²SCAN's median miss was 20%, which misses our bar of 15%, LAK's 20% and HSE06's 18%. r²SCAN's were 20 to 26% too small at three Ga, 43% at the one Zn, and up to 17% too large at three O. With semicore potentials, which we tried afterwards, its median miss was 18%. We found none at In or H, or in a film.", "series": "Quadrupole couplings: single H atoms in oxygen vacancies in amorphous Ga–Zn oxide (Ga:Zn = 5:1)", "cell": {"name": "cell 6, site 141", "atoms_with_no_defect": "Ga60 Zn12 O102", "side_Å": 12.78, "film's_density_g/cm³": 5.2}, "charge": "−1", "hydrogen_is": "H on metal", "metals_about_the_vacant_site_in_the_perfect_film": "Ga2Zn", "atoms_within_4_Å_of_the_defect_or_described_below,_by_their_numbers_in_this_cell,_xyz_in_Å": "the vacant site: -0.77 -1.65 -0.06; H 173: 0.00 0.00 0.00; Ga 48: -1.36 -2.82 0.83; Ga 44: -2.13 -0.81 -0.28; Zn 66: 1.40 -0.95 -0.26; Ga 14: 0.73 1.64 -0.03; O 105: 1.74 0.83 -1.46; O 72: 1.30 -2.89 -0.61; O 74: 0.13 1.83 1.76; O 149: -0.61 -2.44 2.47; O 91: 2.01 -0.50 1.72; O 108: -2.53 0.74 0.68; O 77: -0.85 -4.47 -0.05; O 170: -2.22 -0.32 -2.10; O 104: -0.68 2.74 -0.62; Ga 57: 0.11 -3.95 -1.58; O 107: -1.28 -3.22 -2.59; Ga 18: -1.16 -1.47 -3.15; Ga 10: 1.27 0.81 2.73; O 135: -3.90 -1.33 0.23; O 125: -3.03 -3.55 1.32; O 83: 2.56 2.16 0.40; O 151: 0.63 -1.18 -3.12; Ga 22: -2.50 2.34 -0.20; O 140: 3.37 -0.93 -0.51; Ga 16: 1.27 0.67 -3.26; Ga 42: -4.16 -3.12 -0.24; Ga 28: 3.67 0.92 -0.61; Ga 49: -1.13 -1.26 3.79; Ga 53: -4.03 -0.25 1.75; Ga 51: 2.53 -3.83 0.45; Zn 61: 0.64 -3.75 3.04", "about_this_form": ["A wider search in r²SCAN has since found a lower form at this site and charge.", "Its H is bonded as at charge +1, and metals nearby trap the two further electrons. Except in Ga-rich films with no In, such forms nearly always lie over their site's form at +1 in HSE06, even with the Fermi level at the conduction edge."], "nuclei": [{"nucleus": "²H of atom 173", "is": "an H on metal", "neighbours_(and_how_many_O_each_metal_has)": "Zn at 1.72 Å (4 O), Ga at 1.79 Å (4 O); nearest O at 2.42 and 2.54 Å", "C_Q_MHz": {"r²SCAN": -0.037, "LAK": -0.039, "HSE06": -0.039}, "η": {"r²SCAN": 0.46, "LAK": 0.43, "HSE06": 0.45}}, {"nucleus": "¹⁷O of atom 83", "is": "the most changed O within 4 Å", "neighbours_(and_how_many_O_each_metal_has)": "Ga at 1.82 Å (4 O), Ga at 1.95 Å (5 O), Ga at 1.96 Å (4 O)", "from_the_defect_Å": 3.38, "in_the_perfect_film": "Ga at 1.88 Å (4 O), Ga at 1.91 Å (4 O), Ga at 1.92 Å (4 O)", "moved_from_there_Å": 0.25, "in_the_perfect_film_in_r²SCAN": {"C_Q_MHz": 6.51, "η": 0.22}, "C_Q_MHz": {"r²SCAN": 5.62, "LAK": 5.3, "HSE06": 5.8}, "η": {"r²SCAN": 0.31, "LAK": 0.3, "HSE06": 0.32}}, {"nucleus": "⁶⁷Zn of atom 66", "is": "the nearest metal to an H on metal", "neighbours": "O at 1.97, 1.98, 2.12 and 2.17 Å; H at 1.72 Å; nearest metal Ga at 2.69 Å", "from_the_defect_Å": 1.72, "in_the_perfect_film": "O at 1.99, 1.99, 2.05, 2.08 and 2.09 Å; nearest metal Ga at 3.03 Å", "moved_from_there_Å": 0.23, "in_the_perfect_film_in_r²SCAN": {"C_Q_MHz": 17.0, "η": 0.25}, "C_Q_MHz": {"r²SCAN": 19.0, "LAK": 19.6, "HSE06": 19.5}, "η": {"r²SCAN": 0.86, "LAK": 0.86, "HSE06": 0.87}}, {"nucleus": "⁷¹Ga of atom 48", "is": "a metal with a share of the trapped electrons", "neighbours": "O at 1.85, 1.89 and 1.94 Å; nearest metal Ga at 2.42 Å", "from_the_defect_Å": 1.59, "in_the_perfect_film": "O at 1.81, 1.84, 1.84 and 1.88 Å; nearest metal Zn at 3.00 Å", "moved_from_there_Å": 0.33, "s_electrons_gained_in_r²SCAN": 0.1, "in_the_perfect_film_in_r²SCAN": {"C_Q_MHz": 24.5, "η": 0.23}, "C_Q_MHz": {"r²SCAN": 21.0, "LAK": 21.8, "HSE06": 21.7}, "η": {"r²SCAN": 0.76, "LAK": 0.84, "HSE06": 0.78}}, {"nucleus": "⁷¹Ga of atom 44", "is": "a metal with a share of the trapped electrons", "neighbours": "O at 1.87, 1.89 and 1.91 Å; nearest metal Ga at 2.42 Å", "from_the_defect_Å": 1.61, "in_the_perfect_film": "O at 1.81, 1.81, 1.83 and 1.85 Å; nearest metal Ga at 2.87 Å", "moved_from_there_Å": 0.33, "s_electrons_gained_in_r²SCAN": 0.08, "in_the_perfect_film_in_r²SCAN": {"C_Q_MHz": 14.0, "η": 0.95}, "C_Q_MHz": {"r²SCAN": -22.7, "LAK": -24.3, "HSE06": -23.7}, "η": {"r²SCAN": 0.48, "LAK": 0.46, "HSE06": 0.48}}], "other_atoms_within_4_Å": {"columns": "the atom (and its neighbours), its distance from the defect in Å, C_Q in MHz in the perfect film in r²SCAN, the same here in r²SCAN, LAK and HSE06, and η here in r²SCAN", "rows": ["Ga 14 (4 O and 1 H, was 4 O) 1.79 26.4 -17.5 -17.5 -18.2 0.75", "O 105 (Ga3Zn, was Ga2Zn) 2.42 -4.71 3.74 3.62 3.86 0.54", "O 72 (Ga2Zn) 2.47 5.00 5.65 5.35 5.80 0.36", "O 74 (Ga2Zn) 2.54 4.74 4.86 4.58 5.00 0.11", "O 149 (Ga2Zn) 2.66 5.99 5.70 5.26 5.90 0.57", "O 91 (Ga2Zn) 2.69 5.81 5.71 5.32 5.91 0.35", "O 108 (Ga3) 2.73 5.34 5.69 5.39 5.85 0.42", "O 77 (Ga3) 2.83 5.66 5.68 5.41 5.80 0.27", "O 170 (Ga3) 2.83 6.09 5.96 5.58 6.18 0.39", "O 104 (Ga3) 2.89 5.78 6.21 5.78 6.45 0.13", "Ga 57 (4 O) 2.90 16.2 15.8 15.7 16.3 0.47", "O 107 (Ga3) 3.02 6.13 6.08 5.73 6.27 0.37", "Ga 18 (4 O) 3.12 -12.3 -10.4 -10.5 -10.9 0.38", "Ga 10 (4 O) 3.12 13.4 14.6 14.6 15.2 0.41", "O 135 (Ga3) 3.16 5.84 5.18 4.90 5.30 0.77", "O 125 (Ga3) 3.27 5.80 5.58 5.31 5.70 0.55", "O 151 (Ga3) 3.39 4.44 4.38 4.16 4.51 0.75", "Ga 22 (4 O) 3.43 -9.9 11.5 11.6 12.3 0.93", "O 140 (Ga2Zn) 3.53 5.43 4.84 4.53 5.01 0.94", "Ga 16 (5 O) 3.57 12.1 11.1 11.2 11.5 0.94", "Ga 42 (5 O) 3.70 8.7 9.0 -9.1 -9.2 1.00", "Ga 28 (5 O, was 4 O) 3.84 -14.0 11.2 11.1 11.4 0.49", "Ga 49 (4 O) 3.89 -9.5 -9.8 -9.9 -10.2 0.58", "Ga 53 (5 O) 3.99 -11.4 -8.9 -9.0 -9.3 0.62", "Ga 51 (4 O) 3.99 -14.0 -15.4 -15.4 -16.1 0.36", "Zn 61 (4 O) 4.00 18.9 -15.6 -15.7 -16.1 0.86"]}, "run_times": ["r²SCAN ground state, with core levels and field gradients, in VASP, 2 runs (174 atoms): 408 to 791 s each on 16 vCPUs (AMD EPYC).", "LAK ground state, with core levels and field gradients, in VASP (174 atoms): 530 s on 16 vCPUs (Intel Xeon).", "HSE06 ground state, with core levels and field gradients, in VASP (174 atoms): 3,807 s on 16 vCPUs (AMD EPYC)."]}